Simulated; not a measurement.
{"formula": "C12H13ClO", "space_group": "Cc", "property": "electric field gradients and quadrupole couplings", "method": {"name": "r²SCAN+rVV10", "program": "dft", "known_error": "In our tests on 74 crystals, 83 quadrupole couplings of various elements lay typically 10% from the measured ones, and within 25% four times in five, though small ones can be far off."}, "notes": ["The gradients are for atoms at rest. Vzz is the tensor's principal value of largest size. A coupling is the size of eQVzz/h, for the isotope's tabulated quadrupole moment Q (Stone, IAEA, INDC(NDS)-0833, 2021). A site's number counts its element's sites in the structure's order.", "Our tests had no ²H. Where water or a CH₃, NH₃ or NH₄ group turns, a measured coupling is an average, and can be far smaller.", "The remaining notes are on the crystal's structure and ground state.", "In a crystal of molecules, the gap in r²SCAN+rVV10 was typically 35 to 45% narrower than by G₀W₀ in our tests."], "caution": "Some of these results are doubtful; see the notes after them.", "values": {"sites": {"C1": {"Vzz_1e21_V_per_m2": 2.66, "asymmetry": 0.23}, "C2": {"Vzz_1e21_V_per_m2": 2.68, "asymmetry": 0.08}, "C3": {"Vzz_1e21_V_per_m2": -0.44, "asymmetry": 0.56}, "C4": {"Vzz_1e21_V_per_m2": 0.42, "asymmetry": 0.41}, "C5": {"Vzz_1e21_V_per_m2": -3.43, "asymmetry": 0.81}, "C6": {"Vzz_1e21_V_per_m2": 1.74, "asymmetry": 0.37}, "C7": {"Vzz_1e21_V_per_m2": 2.55, "asymmetry": 0.27}, "C8": {"Vzz_1e21_V_per_m2": -3.79, "asymmetry": 0.28}, "C9": {"Vzz_1e21_V_per_m2": -1.28, "asymmetry": 0.84}, "C10": {"Vzz_1e21_V_per_m2": 4.95, "asymmetry": 0.08}, "C11": {"Vzz_1e21_V_per_m2": 2.53, "asymmetry": 0.14}, "C12": {"Vzz_1e21_V_per_m2": 2.42, "asymmetry": 0.5}, "H1": {"Vzz_1e21_V_per_m2": 2.77, "asymmetry": 0.03, "isotope": "2H", "quadrupole_coupling_size_MHz": 0.191, "highest_NQR_line_MHz": 0.145}, "H2": {"Vzz_1e21_V_per_m2": 2.85, "asymmetry": 0.07, "isotope": "2H", "quadrupole_coupling_size_MHz": 0.197, "highest_NQR_line_MHz": 0.151}, "H3": {"Vzz_1e21_V_per_m2": 2.79, "asymmetry": 0.02, "isotope": "2H", "quadrupole_coupling_size_MHz": 0.193, "highest_NQR_line_MHz": 0.146}, "H4": {"Vzz_1e21_V_per_m2": 2.81, "asymmetry": 0.04, "isotope": "2H", "quadrupole_coupling_size_MHz": 0.194, "highest_NQR_line_MHz": 0.147}, "H5": {"Vzz_1e21_V_per_m2": 2.82, "asymmetry": 0.03, "isotope": "2H", "quadrupole_coupling_size_MHz": 0.195, "highest_NQR_line_MHz": 0.147}, "H6": {"Vzz_1e21_V_per_m2": 2.9, "asymmetry": 0.07, "isotope": "2H", "quadrupole_coupling_size_MHz": 0.201, "highest_NQR_line_MHz": 0.154}, "H7": {"Vzz_1e21_V_per_m2": 2.88, "asymmetry": 0.07, "isotope": "2H", "quadrupole_coupling_size_MHz": 0.199, "highest_NQR_line_MHz": 0.153}, "H8": {"Vzz_1e21_V_per_m2": 2.82, "asymmetry": 0.09, "isotope": "2H", "quadrupole_coupling_size_MHz": 0.195, "highest_NQR_line_MHz": 0.151}, "H9": {"Vzz_1e21_V_per_m2": 2.73, "asymmetry": 0.09, "isotope": "2H", "quadrupole_coupling_size_MHz": 0.189, "highest_NQR_line_MHz": 0.146}, "H10": {"Vzz_1e21_V_per_m2": 2.7, "asymmetry": 0.09, "isotope": "2H", "quadrupole_coupling_size_MHz": 0.186, "highest_NQR_line_MHz": 0.144}, "H11": {"Vzz_1e21_V_per_m2": 2.78, "asymmetry": 0.03, "isotope": "2H", "quadrupole_coupling_size_MHz": 0.192, "highest_NQR_line_MHz": 0.146}, "H12": {"Vzz_1e21_V_per_m2": 2.78, "asymmetry": 0.03, "isotope": "2H", "quadrupole_coupling_size_MHz": 0.192, "highest_NQR_line_MHz": 0.145}, "H13": {"Vzz_1e21_V_per_m2": 2.84, "asymmetry": 0.07, "isotope": "2H", "quadrupole_coupling_size_MHz": 0.197, "highest_NQR_line_MHz": 0.151}, "O": {"Vzz_1e21_V_per_m2": 16.5, "asymmetry": 0.67, "isotope": "17O", "quadrupole_coupling_size_MHz": 10.2, "highest_NQR_line_MHz": 2.85}, "Cl": {"Vzz_1e21_V_per_m2": 34.8, "asymmetry": 0.12, "Vzz_axis": "towards a neighbouring C", "isotope": "35Cl", "quadrupole_coupling_size_MHz": 68.8, "highest_NQR_line_MHz": 34.5}}}, "structure": {"cell": {"a": 11.262, "b": 18.652, "c": 5.808, "beta": 119.13}, "sites": [["C", "4a", 0, 0.0656, 0], ["C", "4a", 0.0373, 0.1376, 0.6182], ["C", "4a", 0.0486, 0.3235, 0.7914], ["C", "4a", 0.0661, 0.4268, 0.5251], ["C", "4a", 0.1296, 0.0815, 0.0421], ["C", "4a", 0.1318, 0.3593, 0.6826], ["C", "4a", 0.1491, 0.1166, 0.8517], ["C", "4a", 0.221, 0.316, 0.619], ["C", "4a", 0.2877, 0.3536, 0.8349], ["C", "4a", 0.3469, 0.2418, 0.4995], ["C", "4a", 0.3884, 0.4138, 0.2641], ["C", "4a", 0.4047, 0.3767, 0.0708], ["H", "4a", 0.026, 0.3614, 0.909], ["H", "4a", 0.0526, 0.1654, 0.4709], ["H", "4a", 0.0431, 0.4649, 0.6411], ["H", "4a", 0.1017, 0.2776, 0.9147], ["H", "4a", 0.1329, 0.4528, 0.4636], ["H", "4a", 0.2512, 0.1266, 0.8858], ["H", "4a", 0.2866, 0.4254, 0.2296], ["H", "4a", 0.3273, 0.2046, 0.3415], ["H", "4a", 0.3955, 0.2139, 0.6889], ["H", "4a", 0.4108, 0.286, 0.5012], ["H", "4a", 0.4511, 0.1955, 0.1316], ["H", "4a", 0.4696, 0.0854, 0.8486], ["H", "4a", 0.4869, 0.4623, 0.6496], ["O", "4a", 0.2157, 0.2686, 0.4454], ["Cl", "4a", 0.27, 0.056, 0.3361]], "relaxed_in": "r²SCAN+rVV10", "starting_structure": "a measured one from the Crystallography Open Database"}, "ground_state": {"method": "r²SCAN+rVV10", "program": "dft", "energy_above_hull_meV_per_atom": 256, "magnetic_order": "none"}, "notes_on_the_results": {"notes": ["Among the atoms of Cl, Vzz lies along 2 different directions.", "By Löwdin's projections, Cl's p orbital along the axis of Vzz holds 1.28 electrons, and the two across it 1.94 each on average. These counts move charge from anions to cations, so they compare only between sites with like neighbours, and to about 0.03 electron. In our tests such counts followed large changes of a gradient, but not always those of about 10%.", "Where the asymmetry is near 1, Vzz's sign and axis say little."]}, "run_times": {"this_property": ["r²SCAN+rVV10 single point with electric field gradients (54 atoms, 80 k-points): 17 s on 16 vCPUs (AMD EPYC).", "r²SCAN+rVV10 single point (54 atoms, 80 k-points): 47 s on 16 vCPUs (Intel Xeon).", "Together these used 17 vCPU-minutes."]}}